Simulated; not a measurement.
{"molecule": "Li(Me-amd)", "what": "The cross section and rate for the ionisation of (N,N'-dimethylacetamidinato)lithium by electrons, with its polarisability, in the gas", "formula": "C4H9LiN2", "ligands": {"Me-amd": "N,N'-dimethylacetamidinato"}, "about": "Each species is calculated as one molecule in vacuum, in its lowest form found. Molecules are chosen to fill series, and some have never been made.", "series": ["The ions of M(Me-amd), in the gas", "The ions of LiX, in the gas"], "method": {"structure": "The lowest form found of the neutral, a singlet, from starts that the learned potential OrbMol-v2 proposed. It was relaxed in ωB97X-D3(BJ), in PySCF.", "cross_section": "The binary-encounter-Bethe (BEB) model of Kim and Rudd (Phys. Rev. A 50, 3954), a formula with no fitted constant, on the binding and kinetic energies of Hartree–Fock orbitals from PySCF 2.15.1. Those are in def2-TZVP. The level with the largest share (100%) of the orbital that ωB97X-D3(BJ)'s ion lacks is moved to ωB97M-V's vertical ionisation energy, as is any that lies above that, and the others keep Hartree–Fock's energies, which are often too deep. The rates depend strongly on those levels, so they're rougher than the peak. It's the total over all the ions that a collision gives, but leaves out excitation followed by autoionisation. Orbitals of like energies are listed together.", "on_G₀W₀'s_levels": "The same sum, on ωB97X-D3(BJ)'s orbitals in that basis, with their binding energies from PySCF's G₀W₀ (density-fitted, by analytic continuation), and with no level moved. Each estimates a band of the photoelectron spectrum, without spin–orbit coupling, though beyond about 20 eV a real band often breaks up into satellites. Levels that DFT puts deeper than 40 eV only keep DFT's energies, and are marked so. A level's make-up is Löwdin's, in the free atoms' orbitals.", "dipole_and_polarisability": "ωB97M-V without its VV10 term, in PySCF, with all electrons in x2c-TZVPPall and diffuse functions. The polarisability is the electronic part alone, from the dipole in small static fields."}, "checks_against_measurements": ["On 13 measured peak cross sections of main-group molecules (etchants, CO2 and halides of Si, Ga, Ge and Sn), BEB on Hartree–Fock's levels is off by a mean of 1.54 Å² (20.6%), and it misses the limits that were set beforehand (20% in values, 50% in their differences, and 85% of those with the right sign). Its mean signed error is -9.8%, and its largest is 3.71 Å². Its differences between related molecules are 38% off, and 10 of the 11 that are clearly not zero have the right sign. On those 13, BEB on G₀W₀'s levels is off by 22.7%, and misses the limits too. On 7 more (alcohols, oxides of nitrogen and C2H2), which are too few to judge, the two are off by 12.5% and 20.6%, or 16.1% and 19.5% with a rough value for SiMe4.", "The rates, and the cross sections away from the peak, aren't checked.", "On 240 measured photoelectron bands up to 20 eV, of 50 small closed-shell molecules with no metal (matched in order), G₀W₀ is off by a mean of 0.24 eV (1.6%) and at most 1.0 eV, which passes the limit of 3% that was set beforehand. On 58 measured first bands of closed shells, many with heavy atoms, G₀W₀ is off by a mean of 0.15 eV (1.3%) and at most 0.5 eV, which passes the limit of 3% that was set beforehand. Radicals' aren't checked.", "On 16 measured polarisabilities (of hydrides, halides, three metallocenes and OsO4), ωB97M-V is off by a mean of 0.31 Å³ (3.6%), which passes the limit of 6% that was set beforehand, as do its trends. It had no case like this one, so this counts as unchecked."], "vertical_ionisation_energy_eV": {"ωB97M-V": 6.77, "PBE0-D3(BJ)": 6.66, "r²SCAN-D4": 6.59, "B2GP-PLYP-D3(BJ)": 6.85, "CCSD(T)": 6.83}, "Hartree–Fock_orbitals_[binding_eV,kinetic_eV,electrons]": [[7.5, 43.4, 2, "moved to the ionisation energy"], [10.0, 44.6, 2], [11.1, 42.8, 2], [11.6, 33.4, 2], [13.7, 36.6, 2], [14.2, 34.5, 2], [14.5, 28.0, 4], [15.0, 26.2, 2], [16.2, 25.1, 2], [16.7, 35.5, 2], [17.0, 30.7, 2], [18.3, 42.0, 2], [23.1, 41.1, 2], [25.1, 37.6, 2], [26.3, 38.3, 2], [30.2, 49.2, 2], [33.1, 48.5, 2], [65.2, 97.8, 2], [305.7, 436.0, 8], [421.3, 601.9, 4]], "BEB_cross_section_Å²": {"8 eV": 0.332, "10 eV": 0.864, "12 eV": 1.64, "15 eV": 3.17, "20 eV": 6.68, "30 eV": 11.7, "50 eV": 15.9, "70 eV": 16.7, "100 eV": 16.3, "200 eV": 12.9, "500 eV": 7.53, "1000 eV": 4.56}, "its_peak": {"eV": 73, "Å²": 16.7}, "BEB_rate_coefficient_for_Maxwellian_electrons_m³_per_s": {"kT = 2 eV": {"value": 1.1e-15, "with_the_methods'_highest_and_lowest_ionisation_energies": [1e-15, 1.2e-15]}, "kT = 3 eV": {"value": 5.6e-15, "with_the_methods'_highest_and_lowest_ionisation_energies": [5.5e-15, 6e-15]}, "kT = 5 eV": {"value": 2.8e-14, "with_the_methods'_highest_and_lowest_ionisation_energies": [2.7e-14, 2.9e-14]}, "kT = 10 eV": {"value": 1.2e-13, "with_the_methods'_highest_and_lowest_ionisation_energies": [1.2e-13, 1.3e-13]}}, "on_G₀W₀'s_levels": {"G₀W₀_levels_[binding_eV,kinetic_eV,electrons,make-up]": [[7.0, 45.4, 2, "86% N 2p"], [9.0, 45.7, 2, "62% N 2p"], [9.9, 44.2, 2, "65% N 2p"], [10.7, 34.2, 2, "42% C 2p, 38% N 2p"], [12.8, 36.9, 2, "53% C 2p, 26% H 1s"], [13.2, 36.3, 2, "51% C 2p, 28% H 1s"], [13.7, 28.7, 4, "58% C 2p, 34% H 1s"], [14.0, 26.8, 2, "55% C 2p, 32% H 1s"], [14.9, 25.6, 2, "57% C 2p, 22% H 1s"], [15.2, 35.8, 2, "55% C 2p, 24% N 2p"], [15.6, 30.6, 2, "52% C 2p, 21% N 2p"], [16.4, 42.9, 2, "40% C 2p"], [20.5, 42.7, 2, "30% H 1s, 30% C 2s"], [22.1, 38.6, 2, "40% C 2s, 27% H 1s"], [22.9, 39.5, 2, "50% C 2s, 27% H 1s"], [25.6, 49.6, 2, "42% N 2s, 25% C 2p"], [28.0, 49.1, 2, "40% N 2s, 35% C 2s"], [56.2, 97.7, 2, "99% Li 1s", "DFT's"], [279.6, 435.5, 8, "99% C 1s", "DFT's"], [390.2, 601.4, 4, "100% N 1s", "DFT's"]], "BEB_cross_section_Å²": {"8 eV": 0.245, "10 eV": 0.875, "12 eV": 1.93, "15 eV": 3.91, "20 eV": 8.06, "30 eV": 13.7, "50 eV": 18.1, "70 eV": 18.8, "100 eV": 18.2, "200 eV": 14.2, "500 eV": 8.29, "1000 eV": 5.01}, "its_peak": {"eV": 70, "Å²": 18.8}, "BEB_rate_coefficient_for_Maxwellian_electrons_m³_per_s": {"kT = 2 eV": 1.1e-15, "kT = 3 eV": 6.4e-15, "kT = 5 eV": 3.2e-14, "kT = 10 eV": 1.5e-13}, "agreement": "Its first level, at 6.99 eV, is 3% above ωB97M-V's vertical ionisation energy. Its peak is 13% above that on Hartree–Fock's levels, and its rate at kT = 3 eV is 14% above theirs."}, "in_ωB97M-V": {"dipole_moment_D": 2.09, "mean_polarisability_Å³": 11.8}, "atoms_in_ωB97X-D3(BJ)_Å": "Li 0.000 0.000 0.000; C -0.641 2.815 1.464; N -0.042 1.727 0.727; C 1.168 1.848 0.184; C 2.002 3.110 0.289; N 1.631 0.786 -0.477; C 2.933 0.833 -1.096; H -0.797 3.728 0.857; H -0.062 3.113 2.361; H -1.634 2.502 1.821; H 2.221 3.500 -0.717; H 1.509 3.898 0.869; H 2.970 2.881 0.761; H 3.135 -0.129 -1.593; H 3.758 0.999 -0.375; H 3.024 1.618 -1.873", "run_times": ["ωB97X-D3(BJ) relaxations of a neutral species, with its vibrations, and its single points in four functionals and with spin–orbit coupling, and its ions at that structure, its Hartree–Fock orbitals and its dipole in small fields, in PySCF (16 atoms): 336 s on 8 vCPUs (AMD EPYC).", "ωB97X-D3(BJ) single points of a neutral and its cation, with the neutral's Hartree–Fock orbitals and G0W0 levels, in PySCF (16 atoms): 70 s on 4 vCPUs (AMD EPYC)."]}